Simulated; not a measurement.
{"formula": "Hf3Zn3N", "space_group": "Fd-3m", "property": "surface energy and work function", "of": {"face": "(1 1 1)", "terminations": ["3 Zn, with 3 Hf at 0.12 Å beneath it as cut", "3 Hf, with ZnN3 at 0.42 Å beneath it as cut"]}, "method": {"name": "r²SCAN on a slab", "program": "dft", "known_error": "In our r²SCAN tests, work functions were 0.2 eV too low on average and up to 0.7 (37 faces of 16 crystals), and five elements' mean surface energies within 21% of measurement; compounds' are untested."}, "notes": ["The surface stress is rough: in our test on one face of a metal, it went from 0.8 to 1.9 N/m with the mesh and the thickness.", "The cut breaks 24.3 Hf–Zn (2.85 to 3.09 Å), 19.4 Hf–Hf (3.15 to 3.17 Å), 4.9 Hf–N (2.24 Å) and 4.9 Zn–Zn (2.57 Å) bonds per nm², for the two new faces together.", "The slab's two sides differ, so its energy and stress are their means, and any pair of numbers is in the order of the terminations.", "The slab is bare and stoichiometric. A learned potential (PET-OMat) chose its cut and starting positions, from which r²SCAN relaxed it, with its middle held. A reconstruction may have been missed, and no other thickness was tried.", "The values leave out spin–orbit coupling."], "values": {"mean_surface_energy_J_per_m2": 1.91, "work_function_eV": [4.19, 3.57], "mean_tensile_surface_stress_averaged_over_directions_N_per_m": 2.8, "outer_atoms_move_out_from_slab_middle_A": [{"Zn": -0.07}, {"Hf": -0.08}]}, "structure": {"origin_choice": 2, "cell": {"a": 11.941}, "sites": [["Hf", "48f", 0.4385, 0.125, 0.125], ["Zn", "16c", 0, 0, 0], ["Zn", "32e", 0.2065, 0.2065, 0.2065], ["N", "16d", 0.5, 0.5, 0.5]], "relaxed_in": "r²SCAN", "starting_structure": "a calculated one from the Materials Project", "slab": {"atoms": 56, "thickness_A": 13.8, "surface_cell": {"a": 8.44, "b": 8.44, "gamma": 120.0}}}, "ground_state": {"method": "r²SCAN", "program": "dft", "energy_above_hull_meV_per_atom": 0, "magnetic_order": "none"}, "notes_on_the_results": {"notes": ["Another cut of this face gives 1.95 J/m², as the mean of its two sides."]}, "run_times": {"this_property": ["The learned potential PET-OMat, first guess at the structure, which DFT may not use (28 atoms): 9 s on 4 vCPUs (Intel Xeon).", "The learned potential PET-OMat, screening and relaxations of candidate slabs, 3 runs (at most 112 atoms): from 47 s (1 face) to 2.5 min (6 faces) on 16 vCPUs (Intel Xeon), summing to 4.9 min.", "r²SCAN relaxation in a fixed cell (56 atoms, 25 k-points, cell with vacuum, 6 steps): 6 s on one H100 GPU.", "r²SCAN relaxation in a fixed cell, 3 runs (cell with vacuum): from 1.9 min (56 atoms, 25 k-points, 5 steps) to 5.4 min (84 atoms, 20 k-points, 6 steps) on 16 vCPUs (AMD EPYC), summing to 9.3 min.", "r²SCAN single point, 6 runs: from 99 s (56 atoms, 49 k-points, cell with vacuum) to 4.3 min (28 atoms, 560 k-points) on 16 vCPUs (AMD EPYC), summing to 15 min.", "r²SCAN single point (28 atoms, 539 k-points): 7.3 min on 4 vCPUs (Intel Xeon Platinum 8488C).", "r²SCAN relaxation in a fixed cell, 2 runs (cell with vacuum, 7 steps): 3.7 min (56 atoms, 25 k-points) and 4.1 min (84 atoms, 20 k-points) on 16 vCPUs (AMD EPYC).", "r²SCAN single point, 2 runs (cell with vacuum): 2.6 min (56 atoms, 49 k-points) and 3.2 min (84 atoms, 35 k-points) on 16 vCPUs (AMD EPYC).", "Together these used 12 vCPU-hours and 6 s of an H100.", "These runs were for 6 cuts of its faces together."]}}